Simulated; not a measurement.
{"formula": "Ni3In", "space_group": "I4/mmm", "property": "magnetic ground state among collinear orders", "method": {"name": "r²SCAN", "program": "dft", "known_error": "On metals of V to Ni other than oxides and halides in our tests, it told rightly whether a magnet has a net moment or is an antiferromagnet in 82 of 96, made strong magnets' net moments 14% too large on average, and gave moments to 13 of 22 that have no magnetic order. Its competing phases and elements may have used any of our builds. Put on one zero, their energies agreed within 0.13 meV per atom in nine of ten, but about one magnetic run in fifty ended in another state."}, "notes": ["The moments are spins alone, and a site's is that within a sphere whose radius is about 0.4 of its atom's shortest bond.", "A label such as Ni1 counts that element's sites, in the structure's order.", "Plain r²SCAN's moments in the antiferromagnetic metals that we tested were about right where the measured ones are large, but 1 to 2 μB too high where those are about 2 μB or less. Plain r²SCAN also gives moments, small or large, to many metals that have no magnetic order."], "caution": "Some of these results are doubtful; see the notes after them.", "structure": {"cell": {"a": 3.796, "c": 7.018}, "sites": [["Ni", "2a", 0, 0, 0], ["Ni", "4d", 0, 0.5, 0.25], ["In", "2b", 0, 0, 0.5]], "relaxed_in": "r²SCAN", "starting_structure": "a calculated one from the Open Quantum Materials Database"}, "values": {"magnetic_order": "antiferromagnetic", "kind_of_order_is_decided_in_this_method": false, "net_moment_μB_per_formula_unit": 0.0, "site_moments_μB": {"Ni1": [0.47, -0.47], "Ni2": [0.2, -0.2]}, "list_of_orders": [{"order": "parallel spins", "energy_meV_per_magnetic_atom": 0}, {"order": "the ground state's order (spins opposed in 1/4 of the Ni1–Ni2 pairs at 2.59 Å and half of the Ni1–Ni1 pairs at 3.77 Å)", "energy_meV_per_magnetic_atom": 5.3}, {"order": "spins opposed in all of the Ni1–Ni1 pairs at 3.77 Å (0.4 μB on only 1/3 of the Ni)", "energy_meV_per_magnetic_atom": 11.0}]}, "ground_state": {"method": "r²SCAN", "program": "dft", "energy_above_hull_meV_per_atom": 87}, "notes_on_the_results": {"notes": ["By their coarse meshes of k-points, the list's energies can be several meV off.", "Another structure of this formula, one from the Materials Project in space group P6_3/mmc, lies 36 meV per atom below the crystal.", "The magnetic order is undecided, since the lowest states are too close to rank with confidence. One of them has a net moment of 0.8 μB per formula unit, and the values are for another. Spins are opposed in half of the Ni1–Ni1 pairs at 3.80 Å and in half at 4.42 Å. The spins form alternating (101) layers, 3.3 Å apart. DFT often gives a metal weak moments that the real one lacks, so this one's may not be real.", "This is the lowest state found from ten collinear starts. The list's distances and energies, per magnetic atom, are from rougher runs with fewer k-points, on the structure relaxed from parallel spins. With the two compared states relaxed and with the full k-points, this state lies 3.8 meV per magnetic atom below parallel spins. The list leaves out the state without moments, which lies at +12.9. The atoms that count as magnetic here are 1/3 of the Ni.", "In its magnetic order, a distortion strains the crystal by up to 0.3% and shifts atoms by up to 0.02 Å, which is averaged out in the structure that is given."]}}